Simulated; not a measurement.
{"formula": "Cd3(BO3)2", "space_group": "Pnnm", "property": "Seebeck coefficient against doping and temperature", "of": {"carriers": "electrons"}, "method": {"name": "Boltzmann equation at a constant relaxation time, on HSE06's bands with spin–orbit coupling, as our own script fitted them to its levels and r²SCAN's", "program": "The DFT code and BoltzTraP2 26.3.1", "known_error": "In our only tests with gaps over 1 eV in r²SCAN, on three oxides and TiCoSb, whose gaps reach 2.2 eV, it fell short of all 14 measured coefficients, typically by a third. Our checks add no k-points between the lines that a note describes, so a value can occasionally be off by several times what they show, above all where many bands cross near an edge, as in a supercell."}, "notes": ["Each mass is that of one parabolic band with as many electrons and the same conductivity or Seebeck coefficient.", "The values without an axis are for grains of all orientations side by side.", "While one sign of carrier conducts, the coefficient depends on how the relaxation time changes with energy, and not on its length. The second set of values has scattering in proportion to the density of states, which in doped crystals missed measurements by more, nearly always falling short, and sometimes had the wrong sign.", "The highest power factor is sought among the dopings of 10¹⁷ to 10²¹ per cm³ that give the coefficient the carriers' own sign, and leave the Fermi level within 0.5 eV of the gap.", "Doping only moves the Fermi level in the static crystal's bands, which is crude at 10²¹ per cm³. Phonon drag and polarons are left out, and whether the crystal can be so doped or so heated isn't calculated.", "The remaining notes are on the crystal's structure and ground state.", "The gap of an oxide of Zn, Cd, In or tetravalent Sn in r²SCAN is often half the real one."], "structure": {"cell": {"a": 4.789, "b": 5.994, "c": 9.033}, "sites": [["Cd", "2a", 0, 0, 0], ["Cd", "4f", 0, 0.5, 0.1886], ["B", "4g", 0.4655, 0.2594, 0], ["O", "4g", 0.2576, 0.6803, 0], ["O", "8h", 0.1793, 0.7179, 0.3692]], "relaxed_in": "r²SCAN", "starting_structure": "a measured one from the Crystallography Open Database"}, "values": {"net_doping_per_cm3": [1e+18, 1e+19, 1e+20, 1e+21], "seebeck_coefficient_microvolt_per_K": {"300 K": [-371, -184, -54, null], "600 K": [-461, -267, -102, null], "900 K": [-514, -318, -140, null]}, "seebeck_coefficient_with_scattering_by_density_of_states_microvolt_per_K": {"300 K": [-327, -145, -34, null], "600 K": [-414, -222, -69, null], "900 K": [-466, -270, -100, null]}, "seebeck_coefficient_by_axis_microvolt_per_K": {"a": {"300 K": [-371, -183, -54, null], "600 K": [-461, -266, -101, null], "900 K": [-514, -318, -140, null]}, "b": {"300 K": [null, null, -54, null], "600 K": [-462, -267, -102, null], "900 K": [-515, -319, -141, null]}, "c": {"300 K": [-371, null, -54, null], "600 K": [-460, -266, -101, null], "900 K": [-514, -318, -140, null]}}, "conductivity_over_relaxation_time_1e18_per_ohm_m_s": {"300 K": [0.072, 0.72, 6.8, null], "600 K": [0.07, 0.7, 6.7, null], "900 K": [0.069, 0.68, 6.6, null]}, "conductivity_over_relaxation_time_by_axis_1e18_per_ohm_m_s": {"a": {"300 K": [0.072, 0.71, 6.7, null], "600 K": [0.07, 0.69, 6.7, null], "900 K": [0.068, 0.68, 6.5, null]}, "b": {"300 K": [null, null, 7.3, null], "600 K": [0.075, 0.75, 7.2, null], "900 K": [0.073, 0.73, 7.1, null]}, "c": {"300 K": [0.068, null, 6.4, null], "600 K": [0.066, 0.66, 6.3, null], "900 K": [0.064, 0.64, 6.2, null]}}, "fermi_level_above_the_conduction_band_bottom_eV": {"300 K": [-0.04, 0.03, 0.19, null], "600 K": [-0.15, -0.02, 0.18, null], "900 K": [-0.27, -0.08, 0.16, null]}, "conductivity_mass_in_electron_masses": {"300 K": [0.39, 0.39, 0.41, null], "600 K": [0.4, 0.4, 0.42, null], "900 K": [0.41, 0.41, 0.43, null]}, "seebeck_mass_in_electron_masses": {"300 K": [0.38, 0.39, 0.39, null], "600 K": [0.39, 0.39, 0.4, null], "900 K": [0.39, 0.39, 0.4, null]}, "highest_power_factor_over_relaxation_time_1e10_W_per_m_K2_s": {"300 K": 2.6, "600 K": 7.2, "900 K": 13}, "doping_at_that_power_factor_per_cm3": {"300 K": 2e+19, "600 K": 6e+19, "900 K": 1e+20}, "seebeck_coefficient_at_that_power_factor_microvolt_per_K": {"300 K": -135, "600 K": -134, "900 K": -133}, "gap_of_these_bands_eV": 3.23}, "ground_state": {"method": "r²SCAN", "program": "dft", "energy_above_hull_meV_per_atom": 0, "magnetic_order": "none"}, "notes_on_the_results": {"notes": ["The bands are r²SCAN's, corrected by a fit to HSE06's own levels at 38 k-points. Near the edges the fit misses a point that is left out of it by about 2 meV, on average.", "The bands have a gap of 3.23 eV, against a gap of 2.11 eV in r²SCAN with spin–orbit coupling.", "Within 0.3 eV of their bottom, the conduction bands have minima at Γ (one valley).", "The sums count the calculated bands' states within 1.2 eV of the band edges, with BoltzTraP2's limit on the Fermi function's argument (fd._FD_XMAX) set to 60. For the second set, our script finds the mean squared velocity at each energy in bins of 0.005 meV, on up to eight randomly shifted k-meshes.", "BoltzTraP2 interpolated the bands from 365 k-points that symmetry leaves distinct, and misses further points near the edges by about 1 meV. The crystal's lattice planes lie up to 9.0 Å apart, so each k-point near a band edge was put on a line of 12 across the zone, at right angles to those planes. As a check, the sums were repeated with lines of half as many, and with a Fourier series that is smoother from one line to the next, each time with other random shifts. That changes the given tables of Seebeck coefficients and conductivities by 5% or less, with a coefficient's size taken as at least 86 μV/K and at most 500. Any that it changes by over 5%, or doesn't give, is null, as is an axis's coefficient wherever its conductivity is. So is any mass or power factor that rests on one, or itself changes by over 10%, or whose best doping isn't settled.", "A Seebeck coefficient is also null where the Fermi level would lie over 0.5 eV beyond the gap, which wasn't calculated."]}, "run_times": {"this_property": ["r²SCAN+SOC single point with band energies, 4 runs (22 atoms, 36 k-points): from 13 s (bands at 8 k-points) to 45 s (bands at 74 k-points) on 16 vCPUs (Intel Xeon), summing to 1.9 min.", "Gaussian-process model of a hybrid's correction to the bands, 3 runs: 1 s each on 4 vCPUs (Intel Xeon), summing to 3 s.", "HSE06+SOC single point with band energies, 4 runs (22 atoms, 18 k-points, light settings): from 56 s to 96 s (both of those: bands at 6 k-points) on 32 vCPUs (Intel Xeon), summing to 4.8 min.", "r²SCAN+SOC single point with band energies, 4 runs (22 atoms, 36 k-points, bands at 64 k-points): 30 to 54 s each on 16 vCPUs (Intel Xeon), summing to 2.5 min.", "BoltzTraP2, band interpolation and Boltzmann transport, 3 runs (22 atoms, 10 bands): from 10 s to 12 s (both of those: 365 irreducible k-points) on 4 vCPUs (AMD EPYC), summing to 34 s.", "BoltzTraP2, band interpolation and search for valleys (22 atoms, 10 bands, 115 irreducible k-points): 2 s on 4 vCPUs (AMD EPYC).", "Together these used 3.8 vCPU-hours."]}}